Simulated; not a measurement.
{"formula": "Ge3As2Te6", "space_group": "R3m", "property": "phonon spectrum", "method": {"name": "harmonic phonons by finite displacements in r²SCAN+rVV10", "program": "Our DFT code for the forces and phonopy 4.13 for the interpolation, with our own scripts for the force constants and sums", "known_error": "In our tests of r²SCAN, 11 of 136 crystals with a measured structure had an imaginary mode, and in 7 crystals whose lowest mode was at 20i to 73i cm⁻¹, VASP's lay within 9 cm⁻¹ of it."}, "notes": ["The electrons are smeared by 0.15 eV, which weakens any anomaly that comes from the Fermi surface.", "The zone's boundary is listed only where a wave doubles the cell.", "The k-points can move a metal's low modes far: in our tests a denser mesh raised one by half in one metal, and made a large imaginary one real in another.", "A negative frequency is an imaginary one.", "Wavevectors q are in the reciprocal axes of the conventional cell.", "The values leave out spin–orbit coupling."], "caution": "Some of these results are doubtful; see the notes after them.", "values": {"has_imaginary_modes": null, "highest_frequency_cm-1": 203, "optical_frequencies_at_gamma_cm-1": [22, 22, 32, 32, 36, 44, 47, 47, 62, 62, 63, 82, 91, 91, 94, 94, 101, 101, 124, 143, 143, 152, 152, 157, 157, 161, 180, 192, 200, 203], "frequencies_at_zone_boundary_cm-1": {"q = (0, 1/2, 1)": [-23, 50, 58, 58, 65, 66, 70, 71, 79, 82, 83, 85, 85, 87, 92, 93, 97, 102, 102, 106, 115, 119, 130, 134, 140, 140, 143, 145, 147, 163, 177, 186, 189], "q = (1/2, 0, 1/2)": [-22, 50, 58, 60, 62, 64, 72, 73, 79, 83, 83, 85, 85, 86, 91, 93, 97, 102, 103, 106, 115, 119, 130, 134, 140, 140, 143, 145, 147, 163, 177, 186, 189], "q = (0, 0, 3/2)": [10, 10, 16, 23, 23, 25, 32, 32, 47, 47, 51, 60, 62, 62, 83, 92, 92, 95, 95, 101, 101, 124, 143, 143, 152, 152, 157, 157, 166, 180, 192, 200, 202]}, "dispersion_cm-1": {"(ζ, 0, 0)": {"ζ = 0": [0, 0, 0, 22, 22, 32, 32, 36, 44, 47, 47, 62, 62, 63, 82, 91, 91, 94, 94, 101, 101, 124, 143, 143, 152, 152, 157, 157, 161, 180, 192, 200, 203], "ζ = 3/4*": [31, 38, 47, 49, 51, 56, 57, 58, 62, 70, 72, 73, 78, 82, 91, 92, 94, 101, 102, 108, 115, 130, 140, 145, 148, 148, 151, 156, 158, 160, 171, 181, 185], "ζ = 3/2": [-23, 50, 58, 58, 65, 66, 70, 71, 79, 82, 83, 85, 85, 87, 92, 93, 97, 102, 102, 106, 115, 119, 130, 134, 140, 140, 143, 145, 147, 163, 177, 186, 189]}, "(ζ, ζ, 0)": {"ζ = 0": [0, 0, 0, 22, 22, 32, 32, 36, 44, 47, 47, 62, 62, 63, 82, 91, 91, 94, 94, 101, 101, 124, 143, 143, 152, 152, 157, 157, 161, 180, 192, 200, 203], "ζ = 1/3*": [55, 55, 57, 62, 69, 70, 74, 80, 85, 86, 93, 94, 94, 96, 101, 101, 102, 104, 107, 108, 109, 129, 132, 133, 140, 145, 146, 150, 150, 153, 157, 162, 164], "ζ = 1/2": [-23, 50, 58, 58, 65, 66, 70, 71, 79, 82, 83, 85, 85, 87, 92, 93, 97, 102, 102, 106, 115, 119, 130, 134, 140, 140, 143, 145, 147, 163, 177, 186, 189]}, "(0, 0, ζ)": {"ζ = 0": [0, 0, 0, 22, 22, 32, 32, 36, 44, 47, 47, 62, 62, 63, 82, 91, 91, 94, 94, 101, 101, 124, 143, 143, 152, 152, 157, 157, 161, 180, 192, 200, 203], "ζ = 3/4*": [7, 7, 10, 22, 22, 31, 32, 32, 47, 47, 48, 62, 62, 62, 83, 92, 92, 94, 94, 101, 101, 124, 143, 143, 152, 152, 157, 157, 163, 180, 192, 200, 203], "ζ = 3/2": [10, 10, 16, 23, 23, 25, 32, 32, 47, 47, 51, 60, 62, 62, 83, 92, 92, 95, 95, 101, 101, 124, 143, 143, 152, 152, 157, 157, 166, 180, 192, 200, 202]}}, "density_of_states": {"bin_width_cm-1": 20, "percent_of_modes": [1, 3, 12, 16, 20, 12, 6, 18, 7, 3, 0], "percent_imaginary": 0.2}, "mean_frequency_cm-1": null, "zero_point_energy_meV_per_atom": null, "vibrational_entropy_J_per_K_mol_atoms": null, "isochoric_heat_capacity_J_per_K_mol_atoms": null}, "structure": {"cell": {"a": 4.1, "c": 62.439}, "sites": [["Ge", "3a", 0, 0, 0], ["Ge", "3a", 0, 0, 0.0969], ["Ge", "3a", 0, 0, 0.2733], ["As", "3a", 0, 0, 0.5476], ["As", "3a", 0, 0, 0.823], ["Te", "3a", 0, 0, 0.1855], ["Te", "3a", 0, 0, 0.3565], ["Te", "3a", 0, 0, 0.4644], ["Te", "3a", 0, 0, 0.6303], ["Te", "3a", 0, 0, 0.7403], ["Te", "3a", 0, 0, 0.9065]], "relaxed_in": "r²SCAN+rVV10", "starting_structure": "a calculated one from the Alexandria database"}, "ground_state": {"method": "r²SCAN+rVV10", "program": "our DFT code", "energy_above_hull_meV_per_atom": 21, "magnetic_order": "none"}, "notes_on_the_results": {"notes": ["The force constants are from frozen waves at 4 distinct wavevectors, on a superlattice that is at least 8 Å across. One more wave was calculated, where the interpolation was imaginary.", "It isn't settled whether any mode is imaginary. The lowest calculated mode is 23i cm⁻¹ at q = (0, 1/2, 1). That mode's stiffness is within the calculation's noise of zero. It has 90% of its kinetic energy on As, and moves the atoms mostly along c. As moves furthest.", "The sums over the modes don't count as values, since they need every mode to be real, which is in doubt. With every imaginary mode, which is 0.2% of all, taken as a real one of the same size, the sums over the zone give a mean frequency of 104 cm⁻¹, a zero-point energy of 19.4 meV per atom, and at 298 K an entropy of 44.8 and a heat capacity of 24.3 J/(K·mol of atoms).", "It's calculated as a metal, without LO–TO splitting, so if the real crystal has a gap, the top of each band of modes may be too low.", "The dispersion's lines are in the reciprocal axes of the conventional cell, and run from Γ up to the wave that doubles the primitive cell. A point with * is interpolated, which is least sure for the lowest branches, and can make a real mode imaginary. On a superlattice under 10 Å across, a low mode with * can be off by half or more, as one was in our test of HfVGe. Here the interpolation may well make the lowest modes too soft.", "The remaining notes are on the crystal's structure and ground state.", "Spin–orbit coupling takes the ground state's density of states at the Fermi level from 0.08 to 0.05 per eV per atom."]}, "run_times": {"this_property": ["Our DFT code, r²SCAN+rVV10 single point, 101 runs: from 14 s (11 atoms, 392 k-points) to 3.4 min (44 atoms, 90 k-points) on 16 vCPUs (AMD EPYC), summing to 2.6 h.", "phonopy, phonon spectrum and thermal properties from given force constants (11 atoms): 2 s on 4 vCPUs (AMD EPYC).", "phonopy, phonon density of states from given force constants (11 atoms): 2 s on 4 vCPUs (AMD EPYC).", "phonopy, phonon dispersion from given force constants (11 atoms): 2 s on 4 vCPUs (AMD EPYC).", "Together these used 42 vCPU-hours."]}}